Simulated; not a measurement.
{"series": "H₂O splitting across Si–O in amorphous films", "what_changes": "the film", "about": "These values are gathered from the members' own records, and the series may have further members that aren't given here. A pair of members is compared in the methods that have both. The methods disagree on it if two put it in opposite orders, each by more than any stated margin, and it's otherwise too close to tell if one is within that margin. Signs are counted likewise. A percentage is null where the mean size is within the margin. Agreement between methods doesn't show that they're right.", "quantities": [{"quantity": "the lowest top over the free gas, in eV", "methods_and_checks": ["Plane-wave PAW DFT in VASP 6.6.1, at Γ, in periodic amorphous cells with no surface, which a learned potential quenched or annealed and DFT relaxed. The learned potential PET-MAD searched the bonds, and r²SCAN+rVV10 repeated a few. The other methods are single points at its structures. A molecule H–Y splits across a bond M–X, to give M–Y and X–H. It reacts, with no second one to help it, and energies have no zero-point term. A top is a path's highest saddle, and its barrier counts from the lowest minimum found before it, inside the film. A lowest value is among the few bonds that DFT repeated, and a typical one is a mean over about three near the potential's median. Energies over the free gas include the strain of making room in a cell of fixed volume, which a surface would spare, and which can outweigh the bonds' own energies in a dense film or for a large molecule. At a metal, Y usually ends among several cations, of which M is only one and needn't be the nearest, so a film's different bonds can give much the same products. In a silicate X may have no second Si, so that the reaction there cuts no bridge between two Si. These reactions missed our thin check against measurements: the lowest energies of reaction were about 1.1 eV (530%) too low, the measured ones lay between our lowest and typical ones, and one of three orders was wrong. In small molecules all four functionals put such tops about 0.2 eV (15%) under CCSD(T)'s, so their agreement doesn't bound the error. A typical value is also unsure by about 0.2 eV (11 to 27%), from the choice of bonds. In films with a metal, a harder search moved values by up to 0.4 eV (about half their size), and a large molecule's typical ones by far more."], "members": [{"member": "amorphous Al₂SiO₅", "note": "M and X stay bonded.", "r²SCAN+rVV10": -0.44, "r²SCAN": -0.21, "rev-vdW-DF2": -0.13, "PBE0-D3(BJ)": -0.33}, {"member": "amorphous CaMgSi₂O₆", "r²SCAN+rVV10": -0.28, "r²SCAN": -0.02, "rev-vdW-DF2": -0.12, "PBE0-D3(BJ)": -0.13}, {"member": "amorphous HfSiO₄", "note": "M and X stay bonded.", "r²SCAN+rVV10": -0.43, "r²SCAN": -0.19, "rev-vdW-DF2": -0.18, "PBE0-D3(BJ)": -0.33}, {"member": "amorphous Hf₂Si₂O₅N₂", "note": "M and X stay bonded.", "r²SCAN+rVV10": -0.21, "r²SCAN": 0.06, "rev-vdW-DF2": -0.08, "PBE0-D3(BJ)": -0.04}, {"member": "amorphous La₂Si₂O₇", "note": "M and X stay bonded.", "r²SCAN+rVV10": 0.0, "r²SCAN": 0.3, "rev-vdW-DF2": 0.14, "PBE0-D3(BJ)": 0.34}, {"member": "amorphous MgSiO₃", "note": "M and X stay bonded.", "r²SCAN+rVV10": -0.11, "r²SCAN": 0.13, "rev-vdW-DF2": 0.1, "PBE0-D3(BJ)": -0.01}, {"member": "amorphous Na₂Si₂O₅", "note": "M and X stay bonded.", "r²SCAN+rVV10": -0.06, "r²SCAN": 0.16, "rev-vdW-DF2": 0.13, "PBE0-D3(BJ)": 0.08}, {"member": "amorphous SiOCN with 11% H", "r²SCAN+rVV10": 0.23, "r²SCAN": 0.43, "rev-vdW-DF2": 0.36, "PBE0-D3(BJ)": 0.32}, {"member": "amorphous SiO₂", "note": "M and X stay bonded.", "r²SCAN+rVV10": 0.35, "r²SCAN": 0.55, "rev-vdW-DF2": 0.37, "PBE0-D3(BJ)": 0.47}, {"member": "amorphous SiO₂ of low density", "r²SCAN+rVV10": 0.39, "r²SCAN": 0.56, "rev-vdW-DF2": 0.44, "PBE0-D3(BJ)": 0.49}, {"member": "amorphous SiO₂ of ordinary density, built by bond switching", "note": "M and X stay bonded.", "r²SCAN+rVV10": 0.28, "r²SCAN": 0.48, "rev-vdW-DF2": 0.33, "PBE0-D3(BJ)": 0.38}, {"member": "amorphous SiO₂ with one OH group to six Si", "r²SCAN+rVV10": 0.31, "r²SCAN": 0.48, "rev-vdW-DF2": 0.4, "PBE0-D3(BJ)": 0.38}, {"member": "amorphous SiOₓ with x = 1.5", "r²SCAN+rVV10": 0.41, "r²SCAN": 0.62, "rev-vdW-DF2": 0.39, "PBE0-D3(BJ)": 0.53}, {"member": "amorphous SiOₓ with x = 1.75", "r²SCAN+rVV10": 0.31, "r²SCAN": 0.48, "rev-vdW-DF2": 0.34, "PBE0-D3(BJ)": 0.4}, {"member": "amorphous Si₂N₂O", "note": "M and X stay bonded.", "r²SCAN+rVV10": -0.14, "r²SCAN": 0.12, "rev-vdW-DF2": -0.05, "PBE0-D3(BJ)": -0.04}, {"member": "amorphous Si₄O₅N₂", "r²SCAN+rVV10": -0.06, "r²SCAN": 0.17, "rev-vdW-DF2": 0.17, "PBE0-D3(BJ)": -0.01}, {"member": "amorphous TiSi₂O₆", "note": "M and X stay bonded.", "r²SCAN+rVV10": -0.18, "r²SCAN": 0.04, "rev-vdW-DF2": -0.13, "PBE0-D3(BJ)": -0.02}, {"member": "amorphous Y₂Si₂O₇", "note": "Of the 6 bonds studied, the molecule splits at another bond first at 1. M and X stay bonded. With the gas taken from the path's start, the film relaxes to a form 0.38 eV over its first, so energies over the bare film may be too high by as much, and the barrier off by as much. The path's own end is only 0.14 eV under its top, so the way on to the products' lowest form may pass higher.", "r²SCAN+rVV10": -0.06, "r²SCAN": 0.17, "rev-vdW-DF2": 0.06, "PBE0-D3(BJ)": -0.1}, {"member": "amorphous Zn₂SiO₄", "note": "Of the 6 bonds studied, the molecule splits at another bond first at 1.", "r²SCAN+rVV10": -0.32, "r²SCAN": -0.04, "rev-vdW-DF2": -0.02, "PBE0-D3(BJ)": -0.22}, {"member": "amorphous ZrSiO₄", "r²SCAN+rVV10": -0.07, "r²SCAN": 0.18, "rev-vdW-DF2": 0.08, "PBE0-D3(BJ)": 0.03}, {"member": "amorphous silicon oxycarbide with 9% C and no H", "r²SCAN+rVV10": -0.21, "r²SCAN": -0.01, "rev-vdW-DF2": -0.04, "PBE0-D3(BJ)": -0.15}, {"member": "borophosphosilicate glass with three B and two P to 14 Si", "note": "Of the 7 bonds studied, the molecule splits at another bond first at 1.", "r²SCAN+rVV10": 0.32, "r²SCAN": 0.52, "rev-vdW-DF2": 0.29, "PBE0-D3(BJ)": 0.42}, {"member": "borosilicate glass with four B to 15 Si", "r²SCAN+rVV10": 0.34, "r²SCAN": 0.55, "rev-vdW-DF2": 0.42, "PBE0-D3(BJ)": 0.46}, {"member": "densified amorphous SiO₂", "r²SCAN+rVV10": 0.01, "r²SCAN": 0.23, "rev-vdW-DF2": 0.2, "PBE0-D3(BJ)": 0.07}, {"member": "fluorosilicate glass (SiOF) with 7% F", "r²SCAN+rVV10": 0.47, "r²SCAN": 0.65, "rev-vdW-DF2": 0.4, "PBE0-D3(BJ)": 0.55}, {"member": "organosilicate glass (SiCOH) with CH₂ as a quarter of its bridges", "r²SCAN+rVV10": 0.74, "r²SCAN": 0.94, "rev-vdW-DF2": 0.76, "PBE0-D3(BJ)": 0.82}, {"member": "organosilicate glass (SiCOH) with one methyl group to each Si", "r²SCAN+rVV10": 0.97, "r²SCAN": 1.19, "rev-vdW-DF2": 0.98, "PBE0-D3(BJ)": 1.12}, {"member": "organosilicate glass (SiCOH) with one methyl group to three Si", "r²SCAN+rVV10": 0.51, "r²SCAN": 0.69, "rev-vdW-DF2": 0.56, "PBE0-D3(BJ)": 0.59}, {"member": "organosilicate glass (SiCOH) with two methyl groups to three Si", "r²SCAN+rVV10": 0.83, "r²SCAN": 1.02, "rev-vdW-DF2": 0.86, "PBE0-D3(BJ)": 0.94}, {"member": "phosphosilicate glass with one P to eight Si", "r²SCAN+rVV10": 0.2, "r²SCAN": 0.41, "rev-vdW-DF2": 0.24, "PBE0-D3(BJ)": 0.33}, {"member": "porous organosilicate glass (SiCOH) with two methyl groups to three Si", "r²SCAN+rVV10": 0.94, "r²SCAN": 1.11, "rev-vdW-DF2": 0.94, "PBE0-D3(BJ)": 1.05}], "agreement": {"margin": 0.1, "all methods": {"on_each_member's_sign": {"agree": 18, "disagree": 2, "too_close_to_tell": 11}, "on_each_pair's_order": {"agree": 335, "disagree": 1, "too_close_to_tell": 129}}, "r²SCAN against r²SCAN+rVV10": {"on_each_member's_sign": {"agree": 18, "disagree": 2, "too_close_to_tell": 11}, "on_each_pair's_order": {"agree": 378, "disagree": 0, "too_close_to_tell": 87}, "mean_difference": 0.217, "mean_absolute_difference_as_percent_of_the_mean_size": 66.1, "mean_absolute_difference_in_changes_between_members_as_percent_of_their_mean_size": 8.7}, "rev-vdW-DF2 against r²SCAN+rVV10": {"on_each_member's_sign": {"agree": 20, "disagree": 0, "too_close_to_tell": 11}, "on_each_pair's_order": {"agree": 353, "disagree": 1, "too_close_to_tell": 111}, "mean_difference": 0.102, "mean_absolute_difference_as_percent_of_the_mean_size": 33.5, "mean_absolute_difference_in_changes_between_members_as_percent_of_their_mean_size": 25.2}, "PBE0-D3(BJ) against r²SCAN+rVV10": {"on_each_member's_sign": {"agree": 21, "disagree": 0, "too_close_to_tell": 10}, "on_each_pair's_order": {"agree": 364, "disagree": 0, "too_close_to_tell": 101}, "mean_difference": 0.108, "mean_absolute_difference_as_percent_of_the_mean_size": 33.7, "mean_absolute_difference_in_changes_between_members_as_percent_of_their_mean_size": 12.2}}}, {"quantity": "the barrier at the bond with the lowest top, in eV", "methods_and_checks": ["Plane-wave PAW DFT in VASP 6.6.1, at Γ, in periodic amorphous cells with no surface, which a learned potential quenched or annealed and DFT relaxed. The learned potential PET-MAD searched the bonds, and r²SCAN+rVV10 repeated a few. The other methods are single points at its structures. A molecule H–Y splits across a bond M–X, to give M–Y and X–H. It reacts, with no second one to help it, and energies have no zero-point term. A top is a path's highest saddle, and its barrier counts from the lowest minimum found before it, inside the film. A lowest value is among the few bonds that DFT repeated, and a typical one is a mean over about three near the potential's median. Energies over the free gas include the strain of making room in a cell of fixed volume, which a surface would spare, and which can outweigh the bonds' own energies in a dense film or for a large molecule. At a metal, Y usually ends among several cations, of which M is only one and needn't be the nearest, so a film's different bonds can give much the same products. In a silicate X may have no second Si, so that the reaction there cuts no bridge between two Si. These reactions missed our thin check against measurements: the lowest energies of reaction were about 1.1 eV (530%) too low, the measured ones lay between our lowest and typical ones, and one of three orders was wrong. In small molecules all four functionals put such tops about 0.2 eV (15%) under CCSD(T)'s, so their agreement doesn't bound the error. A typical value is also unsure by about 0.2 eV (11 to 27%), from the choice of bonds. In films with a metal, a harder search moved values by up to 0.4 eV (about half their size), and a large molecule's typical ones by far more."], "members": [{"member": "amorphous Al₂SiO₅", "note": "M and X stay bonded.", "r²SCAN+rVV10": 0.33, "r²SCAN": 0.31, "rev-vdW-DF2": 0.51, "PBE0-D3(BJ)": 0.34}, {"member": "amorphous CaMgSi₂O₆", "r²SCAN+rVV10": 0.39, "r²SCAN": 0.4, "rev-vdW-DF2": 0.31, "PBE0-D3(BJ)": 0.43}, {"member": "amorphous HfSiO₄", "note": "M and X stay bonded.", "r²SCAN+rVV10": 1.37, "r²SCAN": 1.36, "rev-vdW-DF2": 1.37, "PBE0-D3(BJ)": 1.34}, {"member": "amorphous Hf₂Si₂O₅N₂", "note": "M and X stay bonded.", "r²SCAN+rVV10": 0.68, "r²SCAN": 0.7, "rev-vdW-DF2": 0.68, "PBE0-D3(BJ)": 0.77}, {"member": "amorphous La₂Si₂O₇", "note": "M and X stay bonded.", "r²SCAN+rVV10": 0.49, "r²SCAN": 0.5, "rev-vdW-DF2": 0.43, "PBE0-D3(BJ)": 0.55}, {"member": "amorphous MgSiO₃", "note": "M and X stay bonded.", "r²SCAN+rVV10": 0.49, "r²SCAN": 0.48, "rev-vdW-DF2": 0.5, "PBE0-D3(BJ)": 0.49}, {"member": "amorphous Na₂Si₂O₅", "note": "M and X stay bonded.", "r²SCAN+rVV10": 0.71, "r²SCAN": 0.71, "rev-vdW-DF2": 0.66, "PBE0-D3(BJ)": 0.72}, {"member": "amorphous SiOCN with 11% H", "r²SCAN+rVV10": 0.88, "r²SCAN": 0.9, "rev-vdW-DF2": 0.97, "PBE0-D3(BJ)": 0.92}, {"member": "amorphous SiO₂", "note": "M and X stay bonded.", "r²SCAN+rVV10": 0.79, "r²SCAN": 0.79, "rev-vdW-DF2": 0.7, "PBE0-D3(BJ)": 0.8}, {"member": "amorphous SiO₂ of low density", "r²SCAN+rVV10": 0.95, "r²SCAN": 0.95, "rev-vdW-DF2": 0.95, "PBE0-D3(BJ)": 0.96}, {"member": "amorphous SiO₂ of ordinary density, built by bond switching", "note": "M and X stay bonded.", "r²SCAN+rVV10": 0.89, "r²SCAN": 0.89, "rev-vdW-DF2": 0.84, "PBE0-D3(BJ)": 0.91}, {"member": "amorphous SiO₂ with one OH group to six Si", "r²SCAN+rVV10": 1.06, "r²SCAN": 1.05, "rev-vdW-DF2": 1.07, "PBE0-D3(BJ)": 1.06}, {"member": "amorphous SiOₓ with x = 1.5", "r²SCAN+rVV10": 0.88, "r²SCAN": 0.89, "rev-vdW-DF2": 0.75, "PBE0-D3(BJ)": 0.89}, {"member": "amorphous SiOₓ with x = 1.75", "r²SCAN+rVV10": 0.84, "r²SCAN": 0.82, "rev-vdW-DF2": 0.79, "PBE0-D3(BJ)": 0.84}, {"member": "amorphous Si₂N₂O", "note": "M and X stay bonded.", "r²SCAN+rVV10": 0.55, "r²SCAN": 0.55, "rev-vdW-DF2": 0.55, "PBE0-D3(BJ)": 0.54}, {"member": "amorphous Si₄O₅N₂", "r²SCAN+rVV10": 0.26, "r²SCAN": 0.25, "rev-vdW-DF2": 0.22, "PBE0-D3(BJ)": 0.27}, {"member": "amorphous TiSi₂O₆", "note": "M and X stay bonded.", "r²SCAN+rVV10": 0.96, "r²SCAN": 0.94, "rev-vdW-DF2": 0.8, "PBE0-D3(BJ)": 0.99}, {"member": "amorphous Y₂Si₂O₇", "note": "Of the 6 bonds studied, the molecule splits at another bond first at 1. M and X stay bonded. With the gas taken from the path's start, the film relaxes to a form 0.38 eV over its first, so energies over the bare film may be too high by as much, and the barrier off by as much. The path's own end is only 0.14 eV under its top, so the way on to the products' lowest form may pass higher.", "r²SCAN+rVV10": 1.07, "r²SCAN": 1.05, "rev-vdW-DF2": 0.97, "PBE0-D3(BJ)": 0.94}, {"member": "amorphous Zn₂SiO₄", "note": "Of the 6 bonds studied, the molecule splits at another bond first at 1.", "r²SCAN+rVV10": 0.78, "r²SCAN": 0.79, "rev-vdW-DF2": 0.73, "PBE0-D3(BJ)": 0.83}, {"member": "amorphous ZrSiO₄", "r²SCAN+rVV10": 0.72, "r²SCAN": 0.71, "rev-vdW-DF2": 0.8, "PBE0-D3(BJ)": 0.68}, {"member": "amorphous silicon oxycarbide with 9% C and no H", "r²SCAN+rVV10": 0.34, "r²SCAN": 0.36, "rev-vdW-DF2": 0.46, "PBE0-D3(BJ)": 0.33}, {"member": "borophosphosilicate glass with three B and two P to 14 Si", "note": "Of the 7 bonds studied, the molecule splits at another bond first at 1.", "r²SCAN+rVV10": 1.3, "r²SCAN": 1.3, "rev-vdW-DF2": 1.24, "PBE0-D3(BJ)": 1.33}, {"member": "borosilicate glass with four B to 15 Si", "r²SCAN+rVV10": 0.57, "r²SCAN": 0.56, "rev-vdW-DF2": 0.5, "PBE0-D3(BJ)": 0.55}, {"member": "densified amorphous SiO₂", "r²SCAN+rVV10": 0.51, "r²SCAN": 0.51, "rev-vdW-DF2": 0.49, "PBE0-D3(BJ)": 0.52}, {"member": "fluorosilicate glass (SiOF) with 7% F", "r²SCAN+rVV10": 0.89, "r²SCAN": 0.87, "rev-vdW-DF2": 0.69, "PBE0-D3(BJ)": 0.87}, {"member": "organosilicate glass (SiCOH) with CH₂ as a quarter of its bridges", "r²SCAN+rVV10": 1.27, "r²SCAN": 1.3, "rev-vdW-DF2": 1.26, "PBE0-D3(BJ)": 1.32}, {"member": "organosilicate glass (SiCOH) with one methyl group to each Si", "r²SCAN+rVV10": 1.27, "r²SCAN": 1.29, "rev-vdW-DF2": 1.09, "PBE0-D3(BJ)": 1.26}, {"member": "organosilicate glass (SiCOH) with one methyl group to three Si", "r²SCAN+rVV10": 0.93, "r²SCAN": 0.97, "rev-vdW-DF2": 0.94, "PBE0-D3(BJ)": 0.97}, {"member": "organosilicate glass (SiCOH) with two methyl groups to three Si", "r²SCAN+rVV10": 1.31, "r²SCAN": 1.34, "rev-vdW-DF2": 1.28, "PBE0-D3(BJ)": 1.35}, {"member": "phosphosilicate glass with one P to eight Si", "r²SCAN+rVV10": 0.83, "r²SCAN": 0.84, "rev-vdW-DF2": 0.73, "PBE0-D3(BJ)": 0.89}, {"member": "porous organosilicate glass (SiCOH) with two methyl groups to three Si", "r²SCAN+rVV10": 1.35, "r²SCAN": 1.41, "rev-vdW-DF2": 1.32, "PBE0-D3(BJ)": 1.43}], "agreement": {"margin": 0.1, "all methods": {"on_each_member's_sign": {"agree": 31, "disagree": 0}, "on_each_pair's_order": {"agree": 334, "disagree": 1, "too_close_to_tell": 130}}, "r²SCAN against r²SCAN+rVV10": {"on_each_member's_sign": {"agree": 31, "disagree": 0}, "on_each_pair's_order": {"agree": 372, "disagree": 0, "too_close_to_tell": 93}, "mean_difference": 0.00419, "mean_absolute_difference_as_percent_of_the_mean_size": 1.8, "mean_absolute_difference_in_changes_between_members_as_percent_of_their_mean_size": 5.7}, "rev-vdW-DF2 against r²SCAN+rVV10": {"on_each_member's_sign": {"agree": 31, "disagree": 0}, "on_each_pair's_order": {"agree": 346, "disagree": 1, "too_close_to_tell": 118}, "mean_difference": -0.0342, "mean_absolute_difference_as_percent_of_the_mean_size": 8.0, "mean_absolute_difference_in_changes_between_members_as_percent_of_their_mean_size": 24.2}, "PBE0-D3(BJ) against r²SCAN+rVV10": {"on_each_member's_sign": {"agree": 31, "disagree": 0}, "on_each_pair's_order": {"agree": 361, "disagree": 0, "too_close_to_tell": 104}, "mean_difference": 0.0139, "mean_absolute_difference_as_percent_of_the_mean_size": 3.8, "mean_absolute_difference_in_changes_between_members_as_percent_of_their_mean_size": 11.7}}}, {"quantity": "the lowest energy of reaction, in eV", "methods_and_checks": ["Plane-wave PAW DFT in VASP 6.6.1, at Γ, in periodic amorphous cells with no surface, which a learned potential quenched or annealed and DFT relaxed. The learned potential PET-MAD searched the bonds, and r²SCAN+rVV10 repeated a few. The other methods are single points at its structures. A molecule H–Y splits across a bond M–X, to give M–Y and X–H. It reacts, with no second one to help it, and energies have no zero-point term. A top is a path's highest saddle, and its barrier counts from the lowest minimum found before it, inside the film. A lowest value is among the few bonds that DFT repeated, and a typical one is a mean over about three near the potential's median. Energies over the free gas include the strain of making room in a cell of fixed volume, which a surface would spare, and which can outweigh the bonds' own energies in a dense film or for a large molecule. At a metal, Y usually ends among several cations, of which M is only one and needn't be the nearest, so a film's different bonds can give much the same products. In a silicate X may have no second Si, so that the reaction there cuts no bridge between two Si. These reactions missed our thin check against measurements: the lowest energies of reaction were about 1.1 eV (530%) too low, the measured ones lay between our lowest and typical ones, and one of three orders was wrong. In small molecules all four functionals put such tops about 0.2 eV (15%) under CCSD(T)'s, so their agreement doesn't bound the error. A typical value is also unsure by about 0.2 eV (11 to 27%), from the choice of bonds. In films with a metal, a harder search moved values by up to 0.4 eV (about half their size), and a large molecule's typical ones by far more."], "members": [{"member": "amorphous Al₂SiO₅", "r²SCAN+rVV10": -1.08, "r²SCAN": -0.87, "rev-vdW-DF2": -0.83, "PBE0-D3(BJ)": -1.03}, {"member": "amorphous CaMgSi₂O₆", "r²SCAN+rVV10": -1.07, "r²SCAN": -0.84, "rev-vdW-DF2": -0.82, "PBE0-D3(BJ)": -1.01}, {"member": "amorphous HfSiO₄", "r²SCAN+rVV10": -1.01, "r²SCAN": -0.77, "rev-vdW-DF2": -0.8, "PBE0-D3(BJ)": -0.96}, {"member": "amorphous Hf₂Si₂O₅N₂", "note": "With the gas taken from the path's start, the film relaxes to a form 0.27 eV over its first, so energies over the bare film may be too high by as much, and the barrier off by as much.", "r²SCAN+rVV10": -1.12, "r²SCAN": -0.87, "rev-vdW-DF2": -0.75, "PBE0-D3(BJ)": -1.15}, {"member": "amorphous La₂Si₂O₇", "r²SCAN+rVV10": -1.39, "r²SCAN": -1.13, "rev-vdW-DF2": -1.16, "PBE0-D3(BJ)": -1.24}, {"member": "amorphous MgSiO₃", "r²SCAN+rVV10": -0.96, "r²SCAN": -0.75, "rev-vdW-DF2": -0.64, "PBE0-D3(BJ)": -0.93}, {"member": "amorphous Na₂Si₂O₅", "r²SCAN+rVV10": -1.45, "r²SCAN": -1.24, "rev-vdW-DF2": -1.21, "PBE0-D3(BJ)": -1.34}, {"member": "amorphous SiOCN with 11% H", "r²SCAN+rVV10": -1.16, "r²SCAN": -0.97, "rev-vdW-DF2": -0.85, "PBE0-D3(BJ)": -1.18}, {"member": "amorphous SiO₂", "r²SCAN+rVV10": -0.89, "r²SCAN": -0.69, "rev-vdW-DF2": -0.68, "PBE0-D3(BJ)": -0.8}, {"member": "amorphous SiO₂ of low density", "r²SCAN+rVV10": -0.63, "r²SCAN": -0.49, "rev-vdW-DF2": -0.45, "PBE0-D3(BJ)": -0.56}, {"member": "amorphous SiO₂ of ordinary density, built by bond switching", "r²SCAN+rVV10": -0.96, "r²SCAN": -0.78, "rev-vdW-DF2": -0.74, "PBE0-D3(BJ)": -0.88}, {"member": "amorphous SiO₂ with one OH group to six Si", "r²SCAN+rVV10": -0.86, "r²SCAN": -0.69, "rev-vdW-DF2": -0.77, "PBE0-D3(BJ)": -0.82}, {"member": "amorphous SiOₓ with x = 1.5", "r²SCAN+rVV10": -0.45, "r²SCAN": -0.25, "rev-vdW-DF2": -0.33, "PBE0-D3(BJ)": -0.34}, {"member": "amorphous SiOₓ with x = 1.75", "r²SCAN+rVV10": -0.71, "r²SCAN": -0.52, "rev-vdW-DF2": -0.49, "PBE0-D3(BJ)": -0.62}, {"member": "amorphous Si₂N₂O", "r²SCAN+rVV10": -0.92, "r²SCAN": -0.66, "rev-vdW-DF2": -0.7, "PBE0-D3(BJ)": -0.92}, {"member": "amorphous Si₄O₅N₂", "r²SCAN+rVV10": -1.21, "r²SCAN": -0.97, "rev-vdW-DF2": -0.96, "PBE0-D3(BJ)": -1.16}, {"member": "amorphous TiSi₂O₆", "r²SCAN+rVV10": -1.13, "r²SCAN": -0.94, "rev-vdW-DF2": -0.91, "PBE0-D3(BJ)": -1.14}, {"member": "amorphous Y₂Si₂O₇", "r²SCAN+rVV10": -1.07, "r²SCAN": -0.81, "rev-vdW-DF2": -0.84, "PBE0-D3(BJ)": -0.96}, {"member": "amorphous Zn₂SiO₄", "note": "A rearrangement of the film's own is taken out of it.", "r²SCAN+rVV10": -1.89, "r²SCAN": -1.64, "rev-vdW-DF2": -1.68, "PBE0-D3(BJ)": -1.76}, {"member": "amorphous ZrSiO₄", "note": "M and X stay bonded.", "r²SCAN+rVV10": -0.95, "r²SCAN": -0.69, "rev-vdW-DF2": -0.82, "PBE0-D3(BJ)": -0.82}, {"member": "amorphous silicon oxycarbide with 9% C and no H", "r²SCAN+rVV10": -1.63, "r²SCAN": -1.48, "rev-vdW-DF2": -1.18, "PBE0-D3(BJ)": -1.7}, {"member": "borophosphosilicate glass with three B and two P to 14 Si", "r²SCAN+rVV10": -0.7, "r²SCAN": -0.54, "rev-vdW-DF2": -0.47, "PBE0-D3(BJ)": -0.68}, {"member": "borosilicate glass with four B to 15 Si", "r²SCAN+rVV10": -0.83, "r²SCAN": -0.64, "rev-vdW-DF2": -0.63, "PBE0-D3(BJ)": -0.75}, {"member": "densified amorphous SiO₂", "r²SCAN+rVV10": -0.9, "r²SCAN": -0.69, "rev-vdW-DF2": -0.58, "PBE0-D3(BJ)": -0.86}, {"member": "fluorosilicate glass (SiOF) with 7% F", "r²SCAN+rVV10": -0.46, "r²SCAN": -0.28, "rev-vdW-DF2": -0.42, "PBE0-D3(BJ)": -0.37}, {"member": "organosilicate glass (SiCOH) with CH₂ as a quarter of its bridges", "r²SCAN+rVV10": -0.44, "r²SCAN": -0.26, "rev-vdW-DF2": -0.42, "PBE0-D3(BJ)": -0.34}, {"member": "organosilicate glass (SiCOH) with one methyl group to each Si", "r²SCAN+rVV10": -0.59, "r²SCAN": -0.46, "rev-vdW-DF2": -0.56, "PBE0-D3(BJ)": -0.53}, {"member": "organosilicate glass (SiCOH) with one methyl group to three Si", "r²SCAN+rVV10": -0.76, "r²SCAN": -0.64, "rev-vdW-DF2": -0.74, "PBE0-D3(BJ)": -0.72}, {"member": "organosilicate glass (SiCOH) with two methyl groups to three Si", "r²SCAN+rVV10": -0.49, "r²SCAN": -0.33, "rev-vdW-DF2": -0.45, "PBE0-D3(BJ)": -0.41}, {"member": "phosphosilicate glass with one P to eight Si", "r²SCAN+rVV10": -0.87, "r²SCAN": -0.67, "rev-vdW-DF2": -0.67, "PBE0-D3(BJ)": -0.82}, {"member": "porous organosilicate glass (SiCOH) with two methyl groups to three Si", "r²SCAN+rVV10": -0.37, "r²SCAN": -0.33, "rev-vdW-DF2": -0.37, "PBE0-D3(BJ)": -0.33}], "agreement": {"margin": 0.1, "all methods": {"on_each_member's_sign": {"agree": 31, "disagree": 0}, "on_each_pair's_order": {"agree": 317, "disagree": 3, "too_close_to_tell": 145}}, "r²SCAN against r²SCAN+rVV10": {"on_each_member's_sign": {"agree": 31, "disagree": 0}, "on_each_pair's_order": {"agree": 366, "disagree": 0, "too_close_to_tell": 99}, "mean_difference": 0.195, "mean_absolute_difference_as_percent_of_the_mean_size": 20.9, "mean_absolute_difference_in_changes_between_members_as_percent_of_their_mean_size": 13.6}, "rev-vdW-DF2 against r²SCAN+rVV10": {"on_each_member's_sign": {"agree": 31, "disagree": 0}, "on_each_pair's_order": {"agree": 334, "disagree": 1, "too_close_to_tell": 130}, "mean_difference": 0.195, "mean_absolute_difference_as_percent_of_the_mean_size": 20.8, "mean_absolute_difference_in_changes_between_members_as_percent_of_their_mean_size": 30.5}, "PBE0-D3(BJ) against r²SCAN+rVV10": {"on_each_member's_sign": {"agree": 31, "disagree": 0}, "on_each_pair's_order": {"agree": 368, "disagree": 0, "too_close_to_tell": 97}, "mean_difference": 0.0587, "mean_absolute_difference_as_percent_of_the_mean_size": 7.2, "mean_absolute_difference_in_changes_between_members_as_percent_of_their_mean_size": 14.4}}}, {"quantity": "a typical top over the free gas, in eV", "methods_and_checks": ["Plane-wave PAW DFT in VASP 6.6.1, at Γ, in periodic amorphous cells with no surface, which a learned potential quenched or annealed and DFT relaxed. The learned potential PET-MAD searched the bonds, and r²SCAN+rVV10 repeated a few. The other methods are single points at its structures. A molecule H–Y splits across a bond M–X, to give M–Y and X–H. It reacts, with no second one to help it, and energies have no zero-point term. A top is a path's highest saddle, and its barrier counts from the lowest minimum found before it, inside the film. A lowest value is among the few bonds that DFT repeated, and a typical one is a mean over about three near the potential's median. Energies over the free gas include the strain of making room in a cell of fixed volume, which a surface would spare, and which can outweigh the bonds' own energies in a dense film or for a large molecule. At a metal, Y usually ends among several cations, of which M is only one and needn't be the nearest, so a film's different bonds can give much the same products. In a silicate X may have no second Si, so that the reaction there cuts no bridge between two Si. These reactions missed our thin check against measurements: the lowest energies of reaction were about 1.1 eV (530%) too low, the measured ones lay between our lowest and typical ones, and one of three orders was wrong. In small molecules all four functionals put such tops about 0.2 eV (15%) under CCSD(T)'s, so their agreement doesn't bound the error. A typical value is also unsure by about 0.2 eV (11 to 27%), from the choice of bonds. In films with a metal, a harder search moved values by up to 0.4 eV (about half their size), and a large molecule's typical ones by far more."], "members": [{"member": "amorphous Al₂SiO₅", "note": "It's over 3 bonds. M and X stay bonded at 2 of them. A doubt at one of them: The path's stretches weren't all joined by saddles' own descents, so it may have a further hump. A doubt at one of them: The path's own end is only 0.06 eV under its top, so the way on to the products' lowest form may pass higher. A doubt at one of them: The path's stretches weren't all joined by saddles' own descents, so it may have a further hump.", "r²SCAN+rVV10": 1.32, "r²SCAN": 1.57, "rev-vdW-DF2": 1.35, "PBE0-D3(BJ)": 1.43}, {"member": "amorphous CaMgSi₂O₆", "note": "It's over 3 bonds. M and X stay bonded at 1 of them. A doubt at one of them: The path's stretches weren't all joined by saddles' own descents, so it may have a further hump. A doubt at one of them: With the gas taken from the path's start, the film relaxes to a form 0.19 eV over its first, so energies over the bare film may be too high by as much, and the barrier off by as much. A doubt at one of them: The path's stretches weren't all joined by saddles' own descents, so it may have a further hump.", "r²SCAN+rVV10": 1.09, "r²SCAN": 1.34, "rev-vdW-DF2": 1.2, "PBE0-D3(BJ)": 1.22}, {"member": "amorphous HfSiO₄", "note": "It's over 3 bonds. M and X stay bonded at 1 of them.", "r²SCAN+rVV10": 1.31, "r²SCAN": 1.55, "rev-vdW-DF2": 1.35, "PBE0-D3(BJ)": 1.45}, {"member": "amorphous Hf₂Si₂O₅N₂", "note": "It's over 3 bonds. M and X stay bonded at 2 of them. A doubt at one of them: The path's stretches weren't all joined by saddles' own descents, so it may have a further hump. The path's own end is only 0.18 eV under its top, so the way on to the products' lowest form may pass higher.", "r²SCAN+rVV10": 1.68, "r²SCAN": 1.96, "rev-vdW-DF2": 1.71, "PBE0-D3(BJ)": 1.79}, {"member": "amorphous La₂Si₂O₇", "note": "It's over 3 bonds. M and X stay bonded at 1 of them. A doubt at one of them: The path's stretches weren't all joined by saddles' own descents, so it may have a further hump. A doubt at one of them: The path's stretches weren't all joined by saddles' own descents, so it may have a further hump. The path's own end is only 0.12 eV under its top, so the way on to the products' lowest form may pass higher.", "r²SCAN+rVV10": 1.03, "r²SCAN": 1.31, "rev-vdW-DF2": 1.08, "PBE0-D3(BJ)": 1.21}, {"member": "amorphous MgSiO₃", "note": "It's over 3 bonds. M and X stay bonded at 3 of them.", "r²SCAN+rVV10": 1.26, "r²SCAN": 1.5, "rev-vdW-DF2": 1.38, "PBE0-D3(BJ)": 1.34}, {"member": "amorphous Na₂Si₂O₅", "note": "It's over 3 bonds. M and X stay bonded at 2 of them. A doubt at one of them: With the gas taken from the path's start, the film relaxes to a form 0.58 eV over its first, so energies over the bare film may be too high by as much, and the barrier off by as much. A doubt at one of them: The path's stretches weren't all joined by saddles' own descents, so it may have a further hump.", "r²SCAN+rVV10": 1.06, "r²SCAN": 1.27, "rev-vdW-DF2": 1.15, "PBE0-D3(BJ)": 1.16}, {"member": "amorphous SiOCN with 11% H", "note": "It's over 3 bonds. M and X stay bonded at 3 of them.", "r²SCAN+rVV10": 1.45, "r²SCAN": 1.67, "rev-vdW-DF2": 1.47, "PBE0-D3(BJ)": 1.53}, {"member": "amorphous SiO₂", "note": "It's over 3 bonds.", "r²SCAN+rVV10": 1.22, "r²SCAN": 1.43, "rev-vdW-DF2": 1.22, "PBE0-D3(BJ)": 1.33}, {"member": "amorphous SiO₂ of low density", "note": "It's over 3 bonds.", "r²SCAN+rVV10": 1.28, "r²SCAN": 1.46, "rev-vdW-DF2": 1.29, "PBE0-D3(BJ)": 1.37}, {"member": "amorphous SiO₂ of ordinary density, built by bond switching", "note": "It's over 3 bonds. M and X stay bonded at 1 of them. A doubt at one of them: The path's own end is only 0.12 eV under its top, so the way on to the products' lowest form may pass higher.", "r²SCAN+rVV10": 1.53, "r²SCAN": 1.75, "rev-vdW-DF2": 1.49, "PBE0-D3(BJ)": 1.66}, {"member": "amorphous SiO₂ with one OH group to six Si", "note": "It's over 3 bonds.", "r²SCAN+rVV10": 1.15, "r²SCAN": 1.35, "rev-vdW-DF2": 1.13, "PBE0-D3(BJ)": 1.26}, {"member": "amorphous SiOₓ with x = 1.5", "note": "It's over 3 bonds. M and X stay bonded at 1 of them. A doubt at one of them: The path's stretches weren't all joined by saddles' own descents, so it may have a further hump. A doubt at one of them: The path's own end is only 0.06 eV under its top, so the way on to the products' lowest form may pass higher.", "r²SCAN+rVV10": 1.34, "r²SCAN": 1.55, "rev-vdW-DF2": 1.36, "PBE0-D3(BJ)": 1.47}, {"member": "amorphous SiOₓ with x = 1.75", "note": "It's over 3 bonds. A doubt at one of them: The path's stretches weren't all joined by saddles' own descents, so it may have a further hump. The path's own end is only 0.15 eV under its top, so the way on to the products' lowest form may pass higher.", "r²SCAN+rVV10": 1.28, "r²SCAN": 1.49, "rev-vdW-DF2": 1.33, "PBE0-D3(BJ)": 1.4}, {"member": "amorphous Si₂N₂O", "note": "It's over 3 bonds. M and X stay bonded at 3 of them.", "r²SCAN+rVV10": 2.22, "r²SCAN": 2.5, "rev-vdW-DF2": 2.22, "PBE0-D3(BJ)": 2.29}, {"member": "amorphous Si₄O₅N₂", "note": "It's over 3 bonds. M and X stay bonded at 1 of them. A doubt at one of them: The path's own end is only 0.05 eV under its top, so the way on to the products' lowest form may pass higher.", "r²SCAN+rVV10": 1.58, "r²SCAN": 1.81, "rev-vdW-DF2": 1.61, "PBE0-D3(BJ)": 1.67}, {"member": "amorphous TiSi₂O₆", "note": "It's over 3 bonds. M and X stay bonded at 2 of them. A doubt at one of them: The path's own end is only 0.19 eV under its top, so the way on to the products' lowest form may pass higher.", "r²SCAN+rVV10": 1.06, "r²SCAN": 1.28, "rev-vdW-DF2": 1.08, "PBE0-D3(BJ)": 1.2}, {"member": "amorphous Y₂Si₂O₇", "note": "It's over 2 bonds. The potential found a path of this reaction's own at only 15 of 24 random bonds. Of the 3 typical bonds studied, the molecule splits at another bond first at 1. A doubt at one of them: The path's stretches weren't all joined by saddles' own descents, so it may have a further hump. A doubt at one of them: The path's stretches weren't all joined by saddles' own descents, so it may have a further hump.", "r²SCAN+rVV10": 1.34, "r²SCAN": 1.61, "rev-vdW-DF2": 1.43, "PBE0-D3(BJ)": 1.42}, {"member": "amorphous Zn₂SiO₄", "note": "It's over 3 bonds. M and X stay bonded at 1 of them. A doubt at one of them: With the gas taken from the path's start, the film relaxes to a form 0.16 eV over its first, so energies over the bare film may be too high by as much, and the barrier off by as much.", "r²SCAN+rVV10": 1.19, "r²SCAN": 1.47, "rev-vdW-DF2": 1.36, "PBE0-D3(BJ)": 1.32}, {"member": "amorphous ZrSiO₄", "note": "It's over 3 bonds. M and X stay bonded at 2 of them. A doubt at one of them: The path's stretches weren't all joined by saddles' own descents, so it may have a further hump.", "r²SCAN+rVV10": 1.09, "r²SCAN": 1.35, "rev-vdW-DF2": 1.21, "PBE0-D3(BJ)": 1.22}, {"member": "amorphous silicon oxycarbide with 9% C and no H", "note": "It's over 3 bonds. M and X stay bonded at 2 of them.", "r²SCAN+rVV10": 1.48, "r²SCAN": 1.71, "rev-vdW-DF2": 1.5, "PBE0-D3(BJ)": 1.6}, {"member": "borophosphosilicate glass with three B and two P to 14 Si", "note": "It's over 3 bonds. A doubt at one of them: The path's stretches weren't all joined by saddles' own descents, so it may have a further hump.", "r²SCAN+rVV10": 1.24, "r²SCAN": 1.45, "rev-vdW-DF2": 1.26, "PBE0-D3(BJ)": 1.38}, {"member": "borosilicate glass with four B to 15 Si", "note": "It's over 3 bonds. A doubt at one of them: The path's stretches weren't all joined by saddles' own descents, so it may have a further hump.", "r²SCAN+rVV10": 1.25, "r²SCAN": 1.44, "rev-vdW-DF2": 1.28, "PBE0-D3(BJ)": 1.36}, {"member": "densified amorphous SiO₂", "note": "It's over 3 bonds. M and X stay bonded at 2 of them.", "r²SCAN+rVV10": 1.57, "r²SCAN": 1.81, "rev-vdW-DF2": 1.63, "PBE0-D3(BJ)": 1.71}, {"member": "fluorosilicate glass (SiOF) with 7% F", "note": "It's over 3 bonds.", "r²SCAN+rVV10": 1.28, "r²SCAN": 1.49, "rev-vdW-DF2": 1.33, "PBE0-D3(BJ)": 1.42}, {"member": "organosilicate glass (SiCOH) with CH₂ as a quarter of its bridges", "note": "It's over 3 bonds.", "r²SCAN+rVV10": 1.41, "r²SCAN": 1.59, "rev-vdW-DF2": 1.36, "PBE0-D3(BJ)": 1.51}, {"member": "organosilicate glass (SiCOH) with one methyl group to each Si", "note": "It's over 3 bonds.", "r²SCAN+rVV10": 1.26, "r²SCAN": 1.44, "rev-vdW-DF2": 1.26, "PBE0-D3(BJ)": 1.38}, {"member": "organosilicate glass (SiCOH) with one methyl group to three Si", "note": "It's over 3 bonds. A doubt at one of them: The path's stretches weren't all joined by saddles' own descents, so it may have a further hump.", "r²SCAN+rVV10": 1.38, "r²SCAN": 1.57, "rev-vdW-DF2": 1.39, "PBE0-D3(BJ)": 1.5}, {"member": "organosilicate glass (SiCOH) with two methyl groups to three Si", "note": "It's over 3 bonds.", "r²SCAN+rVV10": 1.38, "r²SCAN": 1.56, "rev-vdW-DF2": 1.35, "PBE0-D3(BJ)": 1.49}, {"member": "phosphosilicate glass with one P to eight Si", "note": "It's over 3 bonds. A doubt at one of them: With the gas taken from the path's start, the film relaxes to a form 0.10 eV over its first, so energies over the bare film may be too high by as much, and the barrier off by as much.", "r²SCAN+rVV10": 1.39, "r²SCAN": 1.6, "rev-vdW-DF2": 1.37, "PBE0-D3(BJ)": 1.52}, {"member": "porous organosilicate glass (SiCOH) with two methyl groups to three Si", "note": "It's over 3 bonds.", "r²SCAN+rVV10": 1.33, "r²SCAN": 1.51, "rev-vdW-DF2": 1.33, "PBE0-D3(BJ)": 1.46}], "agreement": {"margin": 0.1, "all methods": {"on_each_member's_sign": {"agree": 31, "disagree": 0}, "on_each_pair's_order": {"agree": 261, "disagree": 0, "too_close_to_tell": 204}}, "r²SCAN against r²SCAN+rVV10": {"on_each_member's_sign": {"agree": 31, "disagree": 0}, "on_each_pair's_order": {"agree": 288, "disagree": 0, "too_close_to_tell": 177}, "mean_difference": 0.224, "mean_absolute_difference_as_percent_of_the_mean_size": 16.7, "mean_absolute_difference_in_changes_between_members_as_percent_of_their_mean_size": 16.1}, "rev-vdW-DF2 against r²SCAN+rVV10": {"on_each_member's_sign": {"agree": 31, "disagree": 0}, "on_each_pair's_order": {"agree": 269, "disagree": 0, "too_close_to_tell": 196}, "mean_difference": 0.0332, "mean_absolute_difference_as_percent_of_the_mean_size": 3.3, "mean_absolute_difference_in_changes_between_members_as_percent_of_their_mean_size": 23.9}, "PBE0-D3(BJ) against r²SCAN+rVV10": {"on_each_member's_sign": {"agree": 31, "disagree": 0}, "on_each_pair's_order": {"agree": 302, "disagree": 0, "too_close_to_tell": 163}, "mean_difference": 0.117, "mean_absolute_difference_as_percent_of_the_mean_size": 8.7, "mean_absolute_difference_in_changes_between_members_as_percent_of_their_mean_size": 11.2}}}, {"quantity": "a typical barrier, in eV", "methods_and_checks": ["Plane-wave PAW DFT in VASP 6.6.1, at Γ, in periodic amorphous cells with no surface, which a learned potential quenched or annealed and DFT relaxed. The learned potential PET-MAD searched the bonds, and r²SCAN+rVV10 repeated a few. The other methods are single points at its structures. A molecule H–Y splits across a bond M–X, to give M–Y and X–H. It reacts, with no second one to help it, and energies have no zero-point term. A top is a path's highest saddle, and its barrier counts from the lowest minimum found before it, inside the film. A lowest value is among the few bonds that DFT repeated, and a typical one is a mean over about three near the potential's median. Energies over the free gas include the strain of making room in a cell of fixed volume, which a surface would spare, and which can outweigh the bonds' own energies in a dense film or for a large molecule. At a metal, Y usually ends among several cations, of which M is only one and needn't be the nearest, so a film's different bonds can give much the same products. In a silicate X may have no second Si, so that the reaction there cuts no bridge between two Si. These reactions missed our thin check against measurements: the lowest energies of reaction were about 1.1 eV (530%) too low, the measured ones lay between our lowest and typical ones, and one of three orders was wrong. In small molecules all four functionals put such tops about 0.2 eV (15%) under CCSD(T)'s, so their agreement doesn't bound the error. A typical value is also unsure by about 0.2 eV (11 to 27%), from the choice of bonds. In films with a metal, a harder search moved values by up to 0.4 eV (about half their size), and a large molecule's typical ones by far more."], "members": [{"member": "amorphous Al₂SiO₅", "note": "It's over 3 bonds. M and X stay bonded at 2 of them. A doubt at one of them: The path's stretches weren't all joined by saddles' own descents, so it may have a further hump. A doubt at one of them: The path's own end is only 0.06 eV under its top, so the way on to the products' lowest form may pass higher. A doubt at one of them: The path's stretches weren't all joined by saddles' own descents, so it may have a further hump.", "r²SCAN+rVV10": 2.35, "r²SCAN": 2.36, "rev-vdW-DF2": 2.19, "PBE0-D3(BJ)": 2.35}, {"member": "amorphous CaMgSi₂O₆", "note": "It's over 3 bonds. M and X stay bonded at 1 of them. A doubt at one of them: The path's stretches weren't all joined by saddles' own descents, so it may have a further hump. A doubt at one of them: With the gas taken from the path's start, the film relaxes to a form 0.19 eV over its first, so energies over the bare film may be too high by as much, and the barrier off by as much. A doubt at one of them: The path's stretches weren't all joined by saddles' own descents, so it may have a further hump.", "r²SCAN+rVV10": 1.3, "r²SCAN": 1.32, "rev-vdW-DF2": 1.13, "PBE0-D3(BJ)": 1.37}, {"member": "amorphous HfSiO₄", "note": "It's over 3 bonds. M and X stay bonded at 1 of them.", "r²SCAN+rVV10": 1.89, "r²SCAN": 1.88, "rev-vdW-DF2": 1.77, "PBE0-D3(BJ)": 1.89}, {"member": "amorphous Hf₂Si₂O₅N₂", "note": "It's over 3 bonds. M and X stay bonded at 2 of them. A doubt at one of them: The path's stretches weren't all joined by saddles' own descents, so it may have a further hump. The path's own end is only 0.18 eV under its top, so the way on to the products' lowest form may pass higher.", "r²SCAN+rVV10": 2.2, "r²SCAN": 2.2, "rev-vdW-DF2": 2.06, "PBE0-D3(BJ)": 2.2}, {"member": "amorphous La₂Si₂O₇", "note": "It's over 3 bonds. M and X stay bonded at 1 of them. A doubt at one of them: The path's stretches weren't all joined by saddles' own descents, so it may have a further hump. A doubt at one of them: The path's stretches weren't all joined by saddles' own descents, so it may have a further hump. The path's own end is only 0.12 eV under its top, so the way on to the products' lowest form may pass higher.", "r²SCAN+rVV10": 1.72, "r²SCAN": 1.75, "rev-vdW-DF2": 1.58, "PBE0-D3(BJ)": 1.81}, {"member": "amorphous MgSiO₃", "note": "It's over 3 bonds. M and X stay bonded at 3 of them.", "r²SCAN+rVV10": 2.24, "r²SCAN": 2.24, "rev-vdW-DF2": 2.16, "PBE0-D3(BJ)": 2.22}, {"member": "amorphous Na₂Si₂O₅", "note": "It's over 3 bonds. M and X stay bonded at 2 of them. A doubt at one of them: With the gas taken from the path's start, the film relaxes to a form 0.58 eV over its first, so energies over the bare film may be too high by as much, and the barrier off by as much. A doubt at one of them: The path's stretches weren't all joined by saddles' own descents, so it may have a further hump.", "r²SCAN+rVV10": 1.52, "r²SCAN": 1.52, "rev-vdW-DF2": 1.44, "PBE0-D3(BJ)": 1.52}, {"member": "amorphous SiOCN with 11% H", "note": "It's over 3 bonds. M and X stay bonded at 3 of them.", "r²SCAN+rVV10": 2.13, "r²SCAN": 2.15, "rev-vdW-DF2": 2.06, "PBE0-D3(BJ)": 2.13}, {"member": "amorphous SiO₂", "note": "It's over 3 bonds.", "r²SCAN+rVV10": 1.69, "r²SCAN": 1.69, "rev-vdW-DF2": 1.56, "PBE0-D3(BJ)": 1.67}, {"member": "amorphous SiO₂ of low density", "note": "It's over 3 bonds.", "r²SCAN+rVV10": 1.62, "r²SCAN": 1.64, "rev-vdW-DF2": 1.56, "PBE0-D3(BJ)": 1.65}, {"member": "amorphous SiO₂ of ordinary density, built by bond switching", "note": "It's over 3 bonds. M and X stay bonded at 1 of them. A doubt at one of them: The path's own end is only 0.12 eV under its top, so the way on to the products' lowest form may pass higher.", "r²SCAN+rVV10": 1.99, "r²SCAN": 2.01, "rev-vdW-DF2": 1.84, "PBE0-D3(BJ)": 2.02}, {"member": "amorphous SiO₂ with one OH group to six Si", "note": "It's over 3 bonds.", "r²SCAN+rVV10": 1.64, "r²SCAN": 1.66, "rev-vdW-DF2": 1.55, "PBE0-D3(BJ)": 1.65}, {"member": "amorphous SiOₓ with x = 1.5", "note": "It's over 3 bonds. M and X stay bonded at 1 of them. A doubt at one of them: The path's stretches weren't all joined by saddles' own descents, so it may have a further hump. A doubt at one of them: The path's own end is only 0.06 eV under its top, so the way on to the products' lowest form may pass higher.", "r²SCAN+rVV10": 1.9, "r²SCAN": 1.91, "rev-vdW-DF2": 1.81, "PBE0-D3(BJ)": 1.93}, {"member": "amorphous SiOₓ with x = 1.75", "note": "It's over 3 bonds. A doubt at one of them: The path's stretches weren't all joined by saddles' own descents, so it may have a further hump. The path's own end is only 0.15 eV under its top, so the way on to the products' lowest form may pass higher.", "r²SCAN+rVV10": 1.8, "r²SCAN": 1.82, "rev-vdW-DF2": 1.76, "PBE0-D3(BJ)": 1.82}, {"member": "amorphous Si₂N₂O", "note": "It's over 3 bonds. M and X stay bonded at 3 of them.", "r²SCAN+rVV10": 2.41, "r²SCAN": 2.41, "rev-vdW-DF2": 2.28, "PBE0-D3(BJ)": 2.41}, {"member": "amorphous Si₄O₅N₂", "note": "It's over 3 bonds. M and X stay bonded at 1 of them. A doubt at one of them: The path's own end is only 0.05 eV under its top, so the way on to the products' lowest form may pass higher.", "r²SCAN+rVV10": 2.0, "r²SCAN": 1.99, "rev-vdW-DF2": 1.9, "PBE0-D3(BJ)": 1.99}, {"member": "amorphous TiSi₂O₆", "note": "It's over 3 bonds. M and X stay bonded at 2 of them. A doubt at one of them: The path's own end is only 0.19 eV under its top, so the way on to the products' lowest form may pass higher.", "r²SCAN+rVV10": 1.75, "r²SCAN": 1.76, "rev-vdW-DF2": 1.63, "PBE0-D3(BJ)": 1.78}, {"member": "amorphous Y₂Si₂O₇", "note": "It's over 2 bonds. The potential found a path of this reaction's own at only 15 of 24 random bonds. Of the 3 typical bonds studied, the molecule splits at another bond first at 1. A doubt at one of them: The path's stretches weren't all joined by saddles' own descents, so it may have a further hump. A doubt at one of them: The path's stretches weren't all joined by saddles' own descents, so it may have a further hump.", "r²SCAN+rVV10": 1.07, "r²SCAN": 1.07, "rev-vdW-DF2": 1.02, "PBE0-D3(BJ)": 1.03}, {"member": "amorphous Zn₂SiO₄", "note": "It's over 3 bonds. M and X stay bonded at 1 of them. A doubt at one of them: With the gas taken from the path's start, the film relaxes to a form 0.16 eV over its first, so energies over the bare film may be too high by as much, and the barrier off by as much.", "r²SCAN+rVV10": 1.43, "r²SCAN": 1.43, "rev-vdW-DF2": 1.3, "PBE0-D3(BJ)": 1.42}, {"member": "amorphous ZrSiO₄", "note": "It's over 3 bonds. M and X stay bonded at 2 of them. A doubt at one of them: The path's stretches weren't all joined by saddles' own descents, so it may have a further hump.", "r²SCAN+rVV10": 2.21, "r²SCAN": 2.23, "rev-vdW-DF2": 2.11, "PBE0-D3(BJ)": 2.27}, {"member": "amorphous silicon oxycarbide with 9% C and no H", "note": "It's over 3 bonds. M and X stay bonded at 2 of them.", "r²SCAN+rVV10": 1.56, "r²SCAN": 1.57, "rev-vdW-DF2": 1.47, "PBE0-D3(BJ)": 1.56}, {"member": "borophosphosilicate glass with three B and two P to 14 Si", "note": "It's over 3 bonds. A doubt at one of them: The path's stretches weren't all joined by saddles' own descents, so it may have a further hump.", "r²SCAN+rVV10": 1.8, "r²SCAN": 1.81, "rev-vdW-DF2": 1.71, "PBE0-D3(BJ)": 1.85}, {"member": "borosilicate glass with four B to 15 Si", "note": "It's over 3 bonds. A doubt at one of them: The path's stretches weren't all joined by saddles' own descents, so it may have a further hump.", "r²SCAN+rVV10": 1.64, "r²SCAN": 1.66, "rev-vdW-DF2": 1.55, "PBE0-D3(BJ)": 1.66}, {"member": "densified amorphous SiO₂", "note": "It's over 3 bonds. M and X stay bonded at 2 of them.", "r²SCAN+rVV10": 1.76, "r²SCAN": 1.77, "rev-vdW-DF2": 1.67, "PBE0-D3(BJ)": 1.79}, {"member": "fluorosilicate glass (SiOF) with 7% F", "note": "It's over 3 bonds.", "r²SCAN+rVV10": 1.52, "r²SCAN": 1.54, "rev-vdW-DF2": 1.46, "PBE0-D3(BJ)": 1.56}, {"member": "organosilicate glass (SiCOH) with CH₂ as a quarter of its bridges", "note": "It's over 3 bonds.", "r²SCAN+rVV10": 1.93, "r²SCAN": 1.96, "rev-vdW-DF2": 1.84, "PBE0-D3(BJ)": 1.99}, {"member": "organosilicate glass (SiCOH) with one methyl group to each Si", "note": "It's over 3 bonds.", "r²SCAN+rVV10": 1.61, "r²SCAN": 1.62, "rev-vdW-DF2": 1.48, "PBE0-D3(BJ)": 1.62}, {"member": "organosilicate glass (SiCOH) with one methyl group to three Si", "note": "It's over 3 bonds. A doubt at one of them: The path's stretches weren't all joined by saddles' own descents, so it may have a further hump.", "r²SCAN+rVV10": 1.8, "r²SCAN": 1.83, "rev-vdW-DF2": 1.72, "PBE0-D3(BJ)": 1.84}, {"member": "organosilicate glass (SiCOH) with two methyl groups to three Si", "note": "It's over 3 bonds.", "r²SCAN+rVV10": 1.82, "r²SCAN": 1.84, "rev-vdW-DF2": 1.7, "PBE0-D3(BJ)": 1.84}, {"member": "phosphosilicate glass with one P to eight Si", "note": "It's over 3 bonds. A doubt at one of them: With the gas taken from the path's start, the film relaxes to a form 0.10 eV over its first, so energies over the bare film may be too high by as much, and the barrier off by as much.", "r²SCAN+rVV10": 1.78, "r²SCAN": 1.79, "rev-vdW-DF2": 1.63, "PBE0-D3(BJ)": 1.8}, {"member": "porous organosilicate glass (SiCOH) with two methyl groups to three Si", "note": "It's over 3 bonds.", "r²SCAN+rVV10": 1.71, "r²SCAN": 1.76, "rev-vdW-DF2": 1.65, "PBE0-D3(BJ)": 1.79}], "agreement": {"margin": 0.1, "all methods": {"on_each_member's_sign": {"agree": 31, "disagree": 0}, "on_each_pair's_order": {"agree": 349, "disagree": 0, "too_close_to_tell": 116}}, "r²SCAN against r²SCAN+rVV10": {"on_each_member's_sign": {"agree": 31, "disagree": 0}, "on_each_pair's_order": {"agree": 367, "disagree": 0, "too_close_to_tell": 98}, "mean_difference": 0.0129, "mean_absolute_difference_as_percent_of_the_mean_size": 0.8, "mean_absolute_difference_in_changes_between_members_as_percent_of_their_mean_size": 4.2}, "rev-vdW-DF2 against r²SCAN+rVV10": {"on_each_member's_sign": {"agree": 31, "disagree": 0}, "on_each_pair's_order": {"agree": 354, "disagree": 0, "too_close_to_tell": 111}, "mean_difference": -0.103, "mean_absolute_difference_as_percent_of_the_mean_size": 5.7, "mean_absolute_difference_in_changes_between_members_as_percent_of_their_mean_size": 11.6}, "PBE0-D3(BJ) against r²SCAN+rVV10": {"on_each_member's_sign": {"agree": 31, "disagree": 0}, "on_each_pair's_order": {"agree": 361, "disagree": 0, "too_close_to_tell": 104}, "mean_difference": 0.0206, "mean_absolute_difference_as_percent_of_the_mean_size": 1.5, "mean_absolute_difference_in_changes_between_members_as_percent_of_their_mean_size": 10.2}}}, {"quantity": "a typical energy of reaction, in eV", "methods_and_checks": ["Plane-wave PAW DFT in VASP 6.6.1, at Γ, in periodic amorphous cells with no surface, which a learned potential quenched or annealed and DFT relaxed. The learned potential PET-MAD searched the bonds, and r²SCAN+rVV10 repeated a few. The other methods are single points at its structures. A molecule H–Y splits across a bond M–X, to give M–Y and X–H. It reacts, with no second one to help it, and energies have no zero-point term. A top is a path's highest saddle, and its barrier counts from the lowest minimum found before it, inside the film. A lowest value is among the few bonds that DFT repeated, and a typical one is a mean over about three near the potential's median. Energies over the free gas include the strain of making room in a cell of fixed volume, which a surface would spare, and which can outweigh the bonds' own energies in a dense film or for a large molecule. At a metal, Y usually ends among several cations, of which M is only one and needn't be the nearest, so a film's different bonds can give much the same products. In a silicate X may have no second Si, so that the reaction there cuts no bridge between two Si. These reactions missed our thin check against measurements: the lowest energies of reaction were about 1.1 eV (530%) too low, the measured ones lay between our lowest and typical ones, and one of three orders was wrong. In small molecules all four functionals put such tops about 0.2 eV (15%) under CCSD(T)'s, so their agreement doesn't bound the error. A typical value is also unsure by about 0.2 eV (11 to 27%), from the choice of bonds. In films with a metal, a harder search moved values by up to 0.4 eV (about half their size), and a large molecule's typical ones by far more."], "members": [{"member": "amorphous Al₂SiO₅", "note": "It's over 3 bonds. M and X stay bonded at 2 of them.", "r²SCAN+rVV10": 0.62, "r²SCAN": 0.88, "rev-vdW-DF2": 0.67, "PBE0-D3(BJ)": 0.73}, {"member": "amorphous CaMgSi₂O₆", "note": "It's over 3 bonds. M and X stay bonded at 1 of them. A doubt at one of them: With the gas taken from the path's start, the film relaxes to a form 0.19 eV over its first, so energies over the bare film may be too high by as much, and the barrier off by as much.", "r²SCAN+rVV10": 0.15, "r²SCAN": 0.39, "rev-vdW-DF2": 0.42, "PBE0-D3(BJ)": 0.2}, {"member": "amorphous HfSiO₄", "note": "It's over 3 bonds. M and X stay bonded at 1 of them.", "r²SCAN+rVV10": 0.12, "r²SCAN": 0.37, "rev-vdW-DF2": 0.26, "PBE0-D3(BJ)": 0.22}, {"member": "amorphous Hf₂Si₂O₅N₂", "note": "It's over 3 bonds. M and X stay bonded at 2 of them.", "r²SCAN+rVV10": 0.44, "r²SCAN": 0.74, "rev-vdW-DF2": 0.49, "PBE0-D3(BJ)": 0.58}, {"member": "amorphous La₂Si₂O₇", "note": "It's over 3 bonds. M and X stay bonded at 1 of them.", "r²SCAN+rVV10": 0.28, "r²SCAN": 0.54, "rev-vdW-DF2": 0.43, "PBE0-D3(BJ)": 0.39}, {"member": "amorphous MgSiO₃", "note": "It's over 3 bonds. M and X stay bonded at 3 of them.", "r²SCAN+rVV10": 0.64, "r²SCAN": 0.88, "rev-vdW-DF2": 0.74, "PBE0-D3(BJ)": 0.7}, {"member": "amorphous Na₂Si₂O₅", "note": "It's over 3 bonds. M and X stay bonded at 2 of them. A doubt at one of them: With the gas taken from the path's start, the film relaxes to a form 0.58 eV over its first, so energies over the bare film may be too high by as much, and the barrier off by as much.", "r²SCAN+rVV10": -0.02, "r²SCAN": 0.19, "rev-vdW-DF2": 0.16, "PBE0-D3(BJ)": 0.08}, {"member": "amorphous SiOCN with 11% H", "note": "It's over 3 bonds. M and X stay bonded at 3 of them.", "r²SCAN+rVV10": 0.92, "r²SCAN": 1.15, "rev-vdW-DF2": 0.98, "PBE0-D3(BJ)": 0.99}, {"member": "amorphous SiO₂", "note": "It's over 3 bonds.", "r²SCAN+rVV10": 0.45, "r²SCAN": 0.68, "rev-vdW-DF2": 0.52, "PBE0-D3(BJ)": 0.59}, {"member": "amorphous SiO₂ of low density", "note": "It's over 3 bonds.", "r²SCAN+rVV10": 0.34, "r²SCAN": 0.49, "rev-vdW-DF2": 0.39, "PBE0-D3(BJ)": 0.41}, {"member": "amorphous SiO₂ of ordinary density, built by bond switching", "note": "It's over 3 bonds. M and X stay bonded at 1 of them.", "r²SCAN+rVV10": 0.4, "r²SCAN": 0.61, "rev-vdW-DF2": 0.45, "PBE0-D3(BJ)": 0.52}, {"member": "amorphous SiO₂ with one OH group to six Si", "note": "It's over 3 bonds.", "r²SCAN+rVV10": 0.11, "r²SCAN": 0.31, "rev-vdW-DF2": 0.17, "PBE0-D3(BJ)": 0.2}, {"member": "amorphous SiOₓ with x = 1.5", "note": "It's over 3 bonds. M and X stay bonded at 1 of them.", "r²SCAN+rVV10": 0.46, "r²SCAN": 0.67, "rev-vdW-DF2": 0.54, "PBE0-D3(BJ)": 0.56}, {"member": "amorphous SiOₓ with x = 1.75", "note": "It's over 3 bonds.", "r²SCAN+rVV10": 0.58, "r²SCAN": 0.79, "rev-vdW-DF2": 0.71, "PBE0-D3(BJ)": 0.68}, {"member": "amorphous Si₂N₂O", "note": "It's over 3 bonds. M and X stay bonded at 3 of them.", "r²SCAN+rVV10": 1.33, "r²SCAN": 1.6, "rev-vdW-DF2": 1.33, "PBE0-D3(BJ)": 1.35}, {"member": "amorphous Si₄O₅N₂", "note": "It's over 3 bonds. M and X stay bonded at 1 of them.", "r²SCAN+rVV10": 0.91, "r²SCAN": 1.13, "rev-vdW-DF2": 0.95, "PBE0-D3(BJ)": 0.99}, {"member": "amorphous TiSi₂O₆", "note": "It's over 3 bonds. M and X stay bonded at 2 of them.", "r²SCAN+rVV10": 0.07, "r²SCAN": 0.28, "rev-vdW-DF2": 0.12, "PBE0-D3(BJ)": 0.21}, {"member": "amorphous Y₂Si₂O₇", "note": "It's over 3 bonds. The potential found a path of this reaction's own at only 15 of 24 random bonds. M and X stay bonded at 1 of them.", "r²SCAN+rVV10": 0.65, "r²SCAN": 0.92, "rev-vdW-DF2": 0.79, "PBE0-D3(BJ)": 0.73}, {"member": "amorphous Zn₂SiO₄", "note": "It's over 3 bonds. M and X stay bonded at 1 of them. A doubt at one of them: With the gas taken from the path's start, the film relaxes to a form 0.16 eV over its first, so energies over the bare film may be too high by as much, and the barrier off by as much.", "r²SCAN+rVV10": 0.38, "r²SCAN": 0.64, "rev-vdW-DF2": 0.64, "PBE0-D3(BJ)": 0.44}, {"member": "amorphous ZrSiO₄", "note": "It's over 3 bonds. M and X stay bonded at 2 of them.", "r²SCAN+rVV10": 0.15, "r²SCAN": 0.43, "rev-vdW-DF2": 0.27, "PBE0-D3(BJ)": 0.3}, {"member": "amorphous silicon oxycarbide with 9% C and no H", "note": "It's over 3 bonds. M and X stay bonded at 2 of them.", "r²SCAN+rVV10": 0.4, "r²SCAN": 0.61, "rev-vdW-DF2": 0.5, "PBE0-D3(BJ)": 0.47}, {"member": "borophosphosilicate glass with three B and two P to 14 Si", "note": "It's over 3 bonds.", "r²SCAN+rVV10": 0.23, "r²SCAN": 0.45, "rev-vdW-DF2": 0.24, "PBE0-D3(BJ)": 0.37}, {"member": "borosilicate glass with four B to 15 Si", "note": "It's over 3 bonds.", "r²SCAN+rVV10": 0.3, "r²SCAN": 0.49, "rev-vdW-DF2": 0.39, "PBE0-D3(BJ)": 0.4}, {"member": "densified amorphous SiO₂", "note": "It's over 3 bonds. M and X stay bonded at 2 of them.", "r²SCAN+rVV10": 0.83, "r²SCAN": 1.06, "rev-vdW-DF2": 0.9, "PBE0-D3(BJ)": 0.94}, {"member": "fluorosilicate glass (SiOF) with 7% F", "note": "It's over 3 bonds.", "r²SCAN+rVV10": 0.28, "r²SCAN": 0.5, "rev-vdW-DF2": 0.39, "PBE0-D3(BJ)": 0.41}, {"member": "organosilicate glass (SiCOH) with CH₂ as a quarter of its bridges", "note": "It's over 3 bonds.", "r²SCAN+rVV10": 0.73, "r²SCAN": 0.93, "rev-vdW-DF2": 0.78, "PBE0-D3(BJ)": 0.83}, {"member": "organosilicate glass (SiCOH) with one methyl group to each Si", "note": "It's over 3 bonds.", "r²SCAN+rVV10": -0.05, "r²SCAN": 0.13, "rev-vdW-DF2": 0.07, "PBE0-D3(BJ)": 0.04}, {"member": "organosilicate glass (SiCOH) with one methyl group to three Si", "note": "It's over 3 bonds.", "r²SCAN+rVV10": 0.24, "r²SCAN": 0.44, "rev-vdW-DF2": 0.34, "PBE0-D3(BJ)": 0.33}, {"member": "organosilicate glass (SiCOH) with two methyl groups to three Si", "note": "It's over 3 bonds.", "r²SCAN+rVV10": 0.01, "r²SCAN": 0.18, "rev-vdW-DF2": 0.05, "PBE0-D3(BJ)": 0.08}, {"member": "phosphosilicate glass with one P to eight Si", "note": "It's over 3 bonds. A doubt at one of them: With the gas taken from the path's start, the film relaxes to a form 0.10 eV over its first, so energies over the bare film may be too high by as much, and the barrier off by as much.", "r²SCAN+rVV10": 0.33, "r²SCAN": 0.54, "rev-vdW-DF2": 0.36, "PBE0-D3(BJ)": 0.46}, {"member": "porous organosilicate glass (SiCOH) with two methyl groups to three Si", "note": "It's over 3 bonds.", "r²SCAN+rVV10": -0.01, "r²SCAN": 0.12, "rev-vdW-DF2": 0.05, "PBE0-D3(BJ)": 0.07}], "agreement": {"margin": 0.1, "all methods": {"on_each_member's_sign": {"agree": 26, "disagree": 0, "too_close_to_tell": 5}, "on_each_pair's_order": {"agree": 340, "disagree": 3, "too_close_to_tell": 122}}, "r²SCAN against r²SCAN+rVV10": {"on_each_member's_sign": {"agree": 26, "disagree": 0, "too_close_to_tell": 5}, "on_each_pair's_order": {"agree": 370, "disagree": 0, "too_close_to_tell": 95}, "mean_difference": 0.222, "mean_absolute_difference_as_percent_of_the_mean_size": 55.3, "mean_absolute_difference_in_changes_between_members_as_percent_of_their_mean_size": 11.6}, "rev-vdW-DF2 against r²SCAN+rVV10": {"on_each_member's_sign": {"agree": 26, "disagree": 0, "too_close_to_tell": 5}, "on_each_pair's_order": {"agree": 352, "disagree": 0, "too_close_to_tell": 113}, "mean_difference": 0.0913, "mean_absolute_difference_as_percent_of_the_mean_size": 22.8, "mean_absolute_difference_in_changes_between_members_as_percent_of_their_mean_size": 18.6}, "PBE0-D3(BJ) against r²SCAN+rVV10": {"on_each_member's_sign": {"agree": 26, "disagree": 0, "too_close_to_tell": 5}, "on_each_pair's_order": {"agree": 371, "disagree": 0, "too_close_to_tell": 94}, "mean_difference": 0.0968, "mean_absolute_difference_as_percent_of_the_mean_size": 24.1, "mean_absolute_difference_in_changes_between_members_as_percent_of_their_mean_size": 9.8}}}]}